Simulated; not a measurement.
{"formula": "V3O4F2", "space_group": "P2_1", "property": "Bader charges", "method": {"name": "r²SCAN+U (U = 1 eV on V), with Bader's analysis of the density", "program": "our DFT code", "known_error": "In our tests on over 100 crystals, our DFT code's and VASP's mean charges of an element differed by 0.01 e in the median, and by about 0.3 e at most, in perchlorates, where our DFT code's match a calculation with all the electrons."}, "notes": ["Sites are numbered by element in the order of the structure's list, and are given only where an element's atoms differ by 0.05 e or more.", "A Bader charge is not an oxidation state: in a salt it's usually smaller, and in an alloy it also counts how the atoms share the space.", "Our own script averages the atoms' charges, and gives any maximum of the density on a bond between two like atoms of a non-metal or metalloid to those atoms.", "The remaining notes are on the crystal's structure and ground state.", "In our tests on oxides, the gap in r²SCAN with a U missed measured ones by 0.5 eV on average, and was about as often too wide as too narrow.", "r²SCAN+U can choose the wrong magnetic order, or give one to a crystal that really has none."], "values": {"mean_charges_e": {"V": 2.07, "O": -1.16, "F": -0.78}, "charges_of_unlike_sites_e": {"V1": 2.02, "V2": 2.02, "V3": 2.18, "O1": -1.19, "O2": -1.13, "O3": -1.19, "O4": -1.15}, "mean_basin_volumes_Å3": {"V": 7.7, "O": 12.3, "F": 11.6}}, "structure": {"cell": {"a": 5.512, "b": 4.57, "c": 7.583, "beta": 92.97}, "sites": [["V", "2a", 0.0823, 0, 0.3473], ["V", "2a", 0.2675, 0.539, 0.0054], ["V", "2a", 0.3929, 0.0452, 0.6891], ["O", "2a", 0.1207, 0.8288, 0.5741], ["O", "2a", 0.2113, 0.3213, 0.7734], ["O", "2a", 0.2908, 0.7121, 0.2354], ["O", "2a", 0.444, 0.8323, 0.8943], ["F", "2a", 0.0569, 0.2142, 0.1], ["F", "2a", 0.3914, 0.2278, 0.4417]], "relaxed_in": "r²SCAN+U (U = 1 eV on V)", "starting_structure": "a calculated one from the Materials Project"}, "ground_state": {"method": "r²SCAN+U", "program": "our DFT code", "energy_above_hull_meV_per_atom": 9, "magnetic_order": "ferromagnetic"}, "notes_on_the_results": {"notes": ["The remaining notes are on the crystal's structure and ground state.", "Another structure of this formula, one from the Materials Project in space group Pmn2_1, lies 8 meV per atom below the crystal."]}, "run_times": {"this_property": ["Our DFT code, r²SCAN+U single point with Bader charges (18 atoms, 192 k-points, spin-polarised): 77 s on 16 vCPUs (Intel Xeon)."]}}